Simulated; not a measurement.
{"formula": "Rb3CeTb3Se8", "space_group": "R-3m", "property": "refractive index and optical absorption", "method": {"name": "r²SCAN+rVV10 by independent particles, moved to HSE06's gap, without excitons, local fields, phonons or spin–orbit coupling", "program": "our DFT code", "known_error": "We have no test with 4f electrons held in the core, and in our tests on 54 other crystals with direct gaps over 1.2 eV, it missed the refractive index measured below the gap by 3% on average."}, "notes": ["The 4f electrons of Tb are held in the core, so every transition from or to them is missing, and the real crystal can absorb light below these onsets. r²SCAN+rVV10 misplaces the f levels of Ce, so the transitions from or to them are unreliable.", "The onsets share the error of HSE06's gap. In our three tests on gaps that end in an empty f level, HSE06 without spin–orbit coupling lay 0 to 1.1 eV above the measured optical gap.", "The remaining notes are on the crystal's structure and ground state.", "Tb is calculated as trivalent, with its 4f electrons held in the core, so their moment and levels are left out. Its PAW file is pslibrary's, regenerated with an added f projector that was set by agreement with VASP.", "r²SCAN leaves the 4f electron of trivalent Ce at the Fermi level, which can make an insulator a metal. A partly filled 4f shell has several states in r²SCAN, and a calculation can end in one that is up to 0.1 eV per atom above the lowest."], "caution": "Some of these results are doubtful; see the notes after them.", "structure": {"cell": {"a": 8.362, "c": 23.985}, "sites": [["Rb", "9d", 0.5, 0, 0.5], ["Ce", "3a", 0, 0, 0], ["Tb", "9e", 0.5, 0, 0], ["Se", "6c", 0, 0, 0.2677], ["Se", "18h", 0.1661, 0.8339, 0.065]], "relaxed_in": "r²SCAN+rVV10", "starting_structure": "a calculated one from the Alexandria database"}, "values": {"refractive_index_at_long_wavelengths": 2.27, "electronic_permittivity": 5.17, "refractive_index_at_589_nm": 2.52, "refractive_index_at_589_nm_by_polarisation": {"across c": 2.64, "along c": 2.26}, "birefringence_at_long_wavelengths": 0.204, "birefringence_at_589_nm": 0.383, "abbe_number": null, "onset_of_direct_absorption_at_1_per_μm_eV": 2.35, "onset_above_band_gap_eV": 0.39, "onset_of_direct_absorption_at_10_per_μm_eV": 2.58, "direct_absorption_at_589_nm_per_μm": 0.14, "efficiency_of_an_ideal_solar_cell_0.5_μm_thick_by_direct_absorption_percent": 14.5}, "ground_state": {"method": "r²SCAN+rVV10", "program": "our DFT code", "energy_above_hull_meV_per_atom": 26, "magnetic_order_without_the_4f_moments_of_Tb": "none"}, "notes_on_the_results": {"notes": ["Every transition is moved up by 0.95 eV, which makes the least direct gap 2.02 eV, as in HSE06. The band gap in HSE06 is 1.96 eV, and without phonons nothing is absorbed between the two.", "The transition across r²SCAN+rVV10's least direct gap, at Γ, is forbidden or nearly so: its Kane energy 2|p|²/m is under 0.01 eV. The first transition at that point whose mean Kane energy is 1 eV or more lies 1.91 eV higher.", "Direct absorption that is under 1 per μm, but can still matter in a thick piece, begins at the least direct gap of 2.02 eV.", "Some polarisation reaches 1 per μm at 2.33 eV, and at 2.45 eV all of them do, a spread of 0.11 eV. By axis, it is first reached at 2.33 eV across c and 2.45 eV along c.", "Up to 9 eV, the mean ε₂, smoothed by 0.1 eV, has peaks of 2.6 at 2.9 eV, 7.3 at 4.6 eV and 7.8 at 7.3 eV.", "Light of 589 nm lies above the direct gap, so the index there is the real part of a complex one, which we haven't tested and which can change fast with the wavelength. The mean index rises by 0.3258 from 656 to 486 nm, for an Abbe number of 4.7, which doesn't count, since the crystal absorbs at or near those wavelengths.", "Sunlight (AM1.5G) offers 15.5 mA/cm² above the band gap of 1.96 eV, of which a film 500 nm thick on a mirror, with no reflection at its front, absorbs 9.6 by direct transitions. With only the radiative loss of a perfect absorber with that gap, a film's efficiency would be 14.5%.", "The remaining notes are on the crystal's structure and ground state.", "At its size, the gap in r²SCAN+rVV10 is typically 20 to 40% too narrow, by our tests, and can be under half the real one.", "Its Ce comes out tetravalent, with no moment, which is doubtful in a compound without N, O, F or Cl: in our tests Ce was trivalent in all 30 such compounds that had a gap and a measured structure, though most of their formulas ask for that. So the real crystal, if it exists, may have moments on Ce, and then a narrower gap or none, whatever the method's usual error."]}, "run_times": {"this_property": ["Our DFT code, HSE06 single point with band energies (15 atoms, 50 k-points, bands at 2 k-points): 4.1 min on 16 vCPUs (Intel Xeon).", "Our DFT code, r²SCAN+rVV10 single point with independent-particle optics (15 atoms, 50 k-points, 211 bands, k·p interpolation between the k-points): 2.7 min on 4 vCPUs (Intel Xeon).", "Our DFT code, r²SCAN+rVV10 single point with independent-particle optics (15 atoms, 50 k-points, 1 k-point for the optics, 52 empty bands): 90 s on 4 vCPUs (Intel Xeon).", "Together these used 83 vCPU-minutes."]}}